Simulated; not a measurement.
{"formula": "LiTcO4·3H2O", "space_group": "P6_3mc", "property": "Pockels effect", "method": {"name": "r²SCAN perturbation theory for χ⁽²⁾, the Raman tensors and the Born charges, and r²SCAN+rVV10 finite displacements for the vibrations at Γ, in a clamped cell at 0 K and at low optical frequency", "program": "The DFT code, with our own scripts for combining those by Veithen, Gonze and Ghosez's formula", "known_error": "In our tests on ten bulk crystals with gaps over 1.5 eV in r²SCAN, a main entry was typically 16% from the measured one and 0.6 to 1.3 times it, but three or four times off against films of AlN and GaN, and other entries were rougher."}, "notes": ["r is in Voigt's notation, with x along a and z along c. Symmetry gives the entries that aren't listed, and all change sign in the inverted crystal.", "Each largest value is over all polarisations of the light and directions of the field. The field's sense, which isn't given, is the one that makes r positive, and its parts' signs follow that.", "A field E changes the refractive index n by −n³rE/2.", "The groups that contain hydrogen are held in one orientation here. In a real crystal such groups often turn or are disordered, which can average their share of the effect away.", "The remaining notes are on the crystal's structure and ground state.", "The gap in r²SCAN+rVV10 is typically 20 to 30% too narrow, by our tests."], "structure": {"cell": {"a": 7.782, "c": 5.3}, "sites": [["Li", "2a", 0, 0, 0], ["Tc", "2b", "1/3", "2/3", 0.2021], ["O", "2b", "1/3", "2/3", 0.8808], ["O", "6c", 0.1216, 0.8784, 0.7498], ["O", "6c", 0.454, 0.546, 0.3062], ["H", "12d", 0.0667, 0.3314, 0.7543]], "relaxed_in": "r²SCAN+rVV10", "starting_structure": "a calculated one from the Materials Project"}, "values": {"largest_r_pm_per_V": 0.82, "largest_n3r_pm_per_V": 3.9, "largest_n3r_over_the_permittivity_along_the_field_pm_per_V": 0.75, "of_the_largest_r": {"light_polarised": "at θ = 90° from z, at any φ", "field": "along c", "electrons_part_pm_per_V": 0.54, "ions_part_pm_per_V": 0.27, "clamped_permittivity_along_the_field": 5.18, "vibrations_that_give_most": [{"frequency_cm-1": 913, "part_pm_per_V": -0.46, "kinetic_energy": "81% on O and 19% on Tc"}, {"frequency_cm-1": 330, "part_pm_per_V": 0.3, "kinetic_energy": "81% on O and 18% on Tc"}, {"frequency_cm-1": 567, "part_pm_per_V": 0.19, "kinetic_energy": "92% on H"}]}, "r_pm_per_V": {"r13": -0.82, "r33": 0.39, "r51": -0.29}, "electrons_parts_pm_per_V": {"r13": -0.54, "r33": -0.18, "r51": -0.59}, "ions_parts_pm_per_V": {"r13": -0.27, "r33": 0.57, "r51": 0.3}, "refractive_indices_for_light_polarised": {"across c": 1.684, "along c": 1.615}}, "ground_state": {"method": "r²SCAN+rVV10", "program": "dft", "energy_above_hull_meV_per_atom": 0, "magnetic_order": "none"}, "notes_on_the_results": {"notes": ["The electrons' response keeps r²SCAN's own gap, which is about 4.0 eV on its k-mesh, though a mesh can miss the band edges. The cell is clamped, as above its acoustic resonances, so the part that a piezoelectric strain adds is left out.", "The product n³r is largest for about the same light and field as r.", "The ratio of n³r to the clamped permittivity along the field is largest for about the same light and field as r."]}, "run_times": {"this_property": ["r²SCAN DFPT Raman tensors and χ⁽²⁾ with their ground state (30 atoms, 12 k-points, 36-point k-mesh for the density and further k-points of its own for the field's response): 52 s on 16 vCPUs (AMD EPYC).", "r²SCAN+rVV10 finite-difference Γ-point phonons with their ground state (30 atoms, 45 k-points): 86 s on 16 vCPUs (AMD EPYC).", "r²SCAN DFPT permittivity and Born charges with their ground state (30 atoms, 45 k-points, further k-points of its own for the field's response): 12 s on 16 vCPUs (AMD EPYC).", "Together these used 40 vCPU-minutes."]}}